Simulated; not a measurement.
{"formula": "Hf3Ru2Cu", "space_group": "P4/mmm", "property": "relaxed structure and formation energy", "method": {"name": "r²SCAN", "program": "dft", "known_error": "On alloys and other crystals with few anions or none in our tests, it missed measured formation enthalpies by 0.05 eV per atom and volumes by 1.5% on average. Its competing phases and elements may have used any of our builds. Put on one zero, their energies agreed within 0.13 meV per atom in nine of ten, but about one magnetic run in fifty ended in another state."}, "notes": ["A learned potential took the relaxation's first steps, and DFT finished it. No distortion of lower symmetry was looked for, except any that an order of spins or orbitals brings, so the crystal may be unstable against one.", "The values with spin–orbit coupling rest on a further run, with no atom moved. All the others leave it out.", "The hull is built from a list of measured and predicted phases of these elements, in the same method. Most of those were relaxed by a learned potential and then loosely by DFT, which in a few left the potential's cell as it was.", "In our tests the cohesive energies of 22 transition metals missed by 0.4 eV per atom on average, and a compound carries its elements' errors in proportion.", "The states at the Fermi level are averaged over about 0.1 eV.", "A label such as Hf1 counts that element's sites, in the structure's order.", "The formation energy is relative to hcp Hf, hcp Ru and fcc Cu.", "Our list of phases has no other structure of this formula, so none was compared."], "values": {"formation_energy_eV_per_atom": -0.601, "energy_above_hull_meV_per_atom": 34, "cohesive_energy_eV_per_atom": 6.53, "band_gap_eV": 0.0, "states_at_fermi_level_per_eV_per_atom": 0.48, "unenhanced_sommerfeld_coefficient_mJ_per_K2_per_mol_of_atoms": 1.12, "density_g_per_cm3": 13.17, "volume_Å3_per_atom": 16.83, "magnetic_order": "none", "formation_energy_with_spin_orbit_eV_per_atom": -0.609, "band_gap_with_spin_orbit_eV": 0.0, "states_at_fermi_level_with_spin_orbit_per_eV_per_atom": 0.49, "dimensions_of_bonding": 3, "is_polar": false, "nearest_neighbours_Å": {"Hf–Ru": 2.79, "Hf–Cu": 2.8}, "neighbours": {"Hf1": "8 Ru at 2.80 Å and 6 Hf (4 at 3.21 and 2 at 3.26 Å)", "Hf2": "4 Ru at 2.79 Å, 4 Cu at 2.80 Å and 6 Hf (4 at 3.21, 1 at 3.26 and 1 at 3.28 Å)", "Ru": "8 Hf (4 at 2.79 and 4 at 2.80 Å), 5 Ru (4 at 3.21 and 1 at 3.27 Å) and 1 Cu at 3.26 Å", "Cu": "8 Hf at 2.80 Å, 4 Cu at 3.21 Å and 2 Ru at 3.26 Å"}, "lowest_mixture_of_other_formulas": [{"formula": "HfRu", "space_group": "Pm-3m", "share_of_atoms": 0.667, "formation_energy_eV_per_atom": -0.864, "structure_is_from": "the Materials Project"}, {"formula": "Hf7Cu10", "space_group": "Cmce", "share_of_atoms": 0.218, "formation_energy_eV_per_atom": -0.19, "structure_is_from": "the Materials Project"}, {"formula": "Hf2Cu", "space_group": "I4/mmm", "share_of_atoms": 0.115, "formation_energy_eV_per_atom": -0.153, "structure_is_from": "the Materials Project"}], "energy_above_that_mixture_meV_per_atom": 34}, "structure": {"cell": {"a": 3.211, "c": 9.794}, "sites": [["Hf", "1a", 0, 0, 0], ["Hf", "2g", 0, 0, 0.3324], ["Ru", "2h", 0.5, 0.5, 0.1672], ["Cu", "1d", 0.5, 0.5, 0.5]], "relaxed_in": "r²SCAN", "before_relaxation": {"source": "a calculated one from the Alexandria database", "space_group": "P4/mmm", "cell": {"a": 3.223, "c": 9.883}, "sites": [["Hf", "1a", 0, 0, 0], ["Hf", "2g", 0, 0, 0.3316], ["Ru", "2h", 0.5, 0.5, 0.1667], ["Cu", "1d", 0.5, 0.5, 0.5]]}}, "notes_on_the_results": {"notes": ["No lower state came from starting with parallel or opposed spins."]}, "run_times": {"relaxation_and_ground_state": ["The learned potential PET-MAD, first guess at the structure, which DFT may not use (6 atoms): 20 s on 4 vCPUs (AMD EPYC).", "r²SCAN single point, 13 runs: from 9 s (6 atoms, 324 k-points, light settings) to 36 s (12 atoms, 192 k-points, spin-polarised, light settings) on 4 vCPUs (AMD EPYC), summing to 4.2 min.", "r²SCAN relaxation (6 atoms, 384 k-points, 5 steps): 20 s on 4 vCPUs (AMD EPYC).", "r²SCAN single point with band energies (6 atoms, 432 k-points, bands at 211 k-points): 17 s on 4 vCPUs (AMD EPYC).", "r²SCAN single point with density of states (6 atoms, 243 k-points, 1,944-point k-mesh for the density of states): 12 s on 4 vCPUs (AMD EPYC).", "r²SCAN+SOC single point with density of states (6 atoms, 243 k-points, 1,944-point k-mesh for the density of states): 15 s on 16 vCPUs (AMD EPYC).", "Together these used 25 vCPU-minutes."]}}